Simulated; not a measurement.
{"formula": "K4SnSiSe6", "space_group": "P1", "property": "effective masses", "method": {"name": "r²SCAN+rVV10 without spin–orbit coupling or phonons, as the bare bands' conductivity masses, averaged over each edge's carriers at 300 K", "program": "The DFT code and BoltzTraP2 26.3.1", "known_error": "We have no test on bands as narrow as its holes', whose masses depend strongly on the functional, and whose real carriers often hop as small polarons, while in our tests the electrons' masses of 12 semiconductors were 8% off HSE06's."}, "notes": ["A carrier's mass is the harmonic mean over directions.", "The distance to the next band is the least at one k-point, among the states within 0.1 eV of the edge.", "Spin–orbit coupling on its heavy atoms can change the masses markedly.", "Coordinates of k are in the reciprocal axes of the conventional cell.", "The remaining notes are on the crystal's structure and ground state.", "The gap in r²SCAN+rVV10 is typically 20 to 30% too narrow, by our tests."], "values": {"electron_mass_mₑ": 1.5, "electron_masses_by_direction_mₑ": {"at 6° from c": 0.81, "at 3° from [1−10]": 2.3, "at 16° from [110]": 2.6}, "electron_density_of_states_mass_mₑ": 1.3, "effective_density_of_conduction_states_at_300_K_per_cm3": 3.9e+19, "conduction_bottom_at": "Γ", "distance_to_the_next_conduction_band_eV": 0.71, "hole_mass_mₑ": 4.0, "hole_masses_by_direction_mₑ": {"at 9° from [11−1]": 2.2, "at 18° from [1−11]": 5.5, "at 16° from [011]": 9.1}, "hole_density_of_states_mass_mₑ": 7.2, "effective_density_of_valence_states_at_300_K_per_cm3": 4.8e+20, "valence_top_at": "near k = (0.04, 0.38, 0.34)", "distance_to_the_next_valence_band_eV": 0.02}, "structure": {"cell": {"a": 6.832, "b": 7.426, "c": 8.52, "alpha": 74.86, "beta": 73.42, "gamma": 67.15}, "sites": [["K", "1a", 0, 0, 0], ["K", "1a", 0.2061, 0.4099, 0.2294], ["K", "1a", 0.4726, 0.7321, 0.424], ["K", "1a", 0.7541, 0.6663, 0.7968], ["Sn", "1a", 0.4675, 0.2615, 0.7983], ["Si", "1a", 0.7564, 0.1395, 0.4234], ["Se", "1a", 0.2591, 0.611, 0.8261], ["Se", "1a", 0.4047, 0.1459, 0.5596], ["Se", "1a", 0.4776, -0.0002, 0.0459], ["Se", "1a", 0.7439, 0.3744, 0.1971], ["Se", "1a", 0.852, 0.2415, 0.6253], ["Se", "1a", 0.9533, 0.8259, 0.3966]], "relaxed_in": "r²SCAN+rVV10", "starting_structure": "a calculated one from the Open Quantum Materials Database"}, "ground_state": {"method": "r²SCAN+rVV10", "program": "dft", "energy_above_hull_meV_per_atom": 9, "magnetic_order": "none"}, "run_times": {"this_property": ["r²SCAN+rVV10 single point with band energies, 5 runs (12 atoms, 36 k-points): from 17 s (bands at 270 k-points) to 49 s (bands at 297 k-points) on 16 vCPUs, summing to 2.6 min.", "r²SCAN+rVV10 single point with band energies (12 atoms, 36 k-points, bands at 1 k-point): 24 s on 4 vCPUs (Intel Xeon).", "BoltzTraP2, band interpolation and Boltzmann transport (12 atoms, 5 bands, 605 irreducible k-points): 8 s on 4 vCPUs (AMD EPYC).", "Together these used 43 vCPU-minutes."]}}